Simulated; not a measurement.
{"formula": "SrTiO3", "space_group": "I4/mcm", "property": "point defect", "of": {"defect": "Ti on Sr's site"}, "method": {"name": "r²SCAN supercell at one k-point, searched from several starting structures in PBEsol, relaxed in VASP, given its energies by single points in our DFT code, corrected for its size, and set against HSE06's band edges", "program": "VASP 6.6.1 for the supercells' structures, with our DFT code for their energies, our DFT code for the band edges and the permittivity, and pydefect 0.10.1 for the correction", "known_error": "This sort of defect wasn't checked systematically, but donors' levels deeper than 0.1 eV were 0.4 eV from measured ones on average, and anion vacancies' 0.6 eV; formation energies were 0.5 eV off for Schottky and Frenkel pairs, nearly all in halides, and a like calculation of neutral oxygen vacancies was 0.8 eV off. All those tests but the oxygen vacancies' had VASP's energies for the supercells, and not our DFT code's. The cells weren't relaxed again in our DFT code, which would usually change the energies only slightly. A capture's relaxation and emission peak are more sensitive to that."}, "notes": ["Charges from +2 to 0 were calculated, in a supercell of 60 atoms whose images lie 9.6 Å apart. There, at one mean-value k-point, away from Γ, VASP relaxed nine defect structures with PBEsol, and then, with r²SCAN, the best at each charge that the defect held. A relaxation stops, often at its first step in the second functional, once it is predicted to gain under 4 meV more in the first or 8 meV in the second, and that gain is counted. One that runs out of steps may have up to 50 meV left. The size correction (after Kumagai and Oba) uses a static permittivity taken as over 200. In our DFT code's perturbation theory with r²SCAN a polar vibration is imaginary, at 88i cm⁻¹, so the crystal has no static permittivity of its own, and that vibration is taken as real and very soft.", "Where Ti has a partly filled d or f shell, its levels are less sure, since r²SCAN misplaces such a shell.", "Places off the site weren't searched at a charge of +2, and so small an ion may lie lower at one. Only the nearest neighbours are listed, so longer bonds may be left out. In such a compound of Ti, HSE06's gap may be too wide as well as too narrow, and the levels' depths err with it. The edges' error also passes into the formation energies of charged states, and of those with a shallow or localised carrier.", "The remaining notes are on the crystal's structure and ground state.", "The gap in r²SCAN is typically 20 to 30% too narrow, by our tests."], "caution": "Some of these results are doubtful; see the notes after them.", "structure": {"cell": {"a": 5.518, "c": 7.827}, "sites": [["Sr", "4b", 0, 0.5, 0.25], ["Ti", "4c", 0, 0, 0], ["O", "4a", 0, 0, 0.25], ["O", "8h", 0.2333, 0.7333, 0]], "relaxed_in": "r²SCAN", "starting_structure": "a calculated one from the Materials Project"}, "values": {"host_band_gap_eV": 3.39, "stable_charges": [2, 1, 0], "further_charges_may_be_stable": true, "transition_levels": [{"charges": "+2/+1", "above_valence_band_eV": 2.82, "below_conduction_band_eV": 0.57, "kind": "electron localised at the defect"}, {"charges": "+1/0", "above_valence_band_eV": null, "below_conduction_band_eV": null}], "formation_energy_with_fermi_level_at_valence_band_top_eV": {"+2": -4.67, "+1": -1.85, "0": null}, "formation_energy_with_fermi_level_in_mid_gap_eV": -1.28, "growth_for_these_energies": {"favours_the_defect": "most", "chemical_potentials_from_elements_at_0_K_eV": {"Ti": -1.4, "Sr": -2.82}, "in_equilibrium_with": ["solid Sr₂Ti₁₃O₂₂ (structure by analogy)", "solid SrTi₁₁O₂₀ from the Materials Project"]}, "opposite_growth": {"chemical_potentials_from_elements_at_0_K_eV": {"Ti": -8.86, "Sr": -5.11}, "in_equilibrium_with": ["O₂ gas at 1000 K and 1 bar", "solid Sr₄Ti₃O₁₀ from the Materials Project"], "adds_to_formation_energy_eV": 5.17}, "unpaired_electrons": {"+2": 0, "+1": 1}, "capture_of_a_carrier": {"charge_before": 1, "captures": "hole", "zero_phonon_line_eV": 2.82, "relaxation_energy_eV": 0.79, "mean_phonon_energy_meV": 70, "huang_rhys_factor": 11.3, "classical_barrier_to_nonradiative_capture_eV": 1.29, "emission_peak_if_radiative_eV": 2.03, "emission_width_at_300_K_eV": 0.59}}, "ground_state": {"method": "r²SCAN", "program": "our DFT code", "energy_above_hull_meV_per_atom": 0, "magnetic_order": "none"}, "notes_on_the_results": {"notes": ["By its imaginary polar vibration the perfect crystal would distort at 0 K, and these numbers are for the undistorted form.", "Aligned by the mean electrostatic potential, HSE06's valence-band top lies 0.70 eV below r²SCAN's, and its conduction-band bottom 0.40 eV above r²SCAN's, whose gap is 2.29 eV with the supercell's settings. Unless it is said below, a deep level stays put while those edges move, so its depth changes by that edge's shift.", "The formation energies and levels are from single points in our DFT code with r²SCAN, at the same k-point, on the structures that VASP relaxed: the perfect cell's and the defect's at charges of +2, +1 and 0, and also as the trapped electron distorts it. The elements' energies are our DFT code's too, as the chemical potentials are. The structures, the spins, the orbitals that decide which states count, the band masses and the relaxation that follows a capture are VASP's. So are r²SCAN's own gap and band edges above, and the energy by which the perfect crystal traps a carrier, which therefore compares only roughly with the energies here.", "At the level (+2/+1) the electron is localised on a single Ti (one with 6 O neighbours). Its energy is taken from the orbital that it fills, in the distorted cell with that orbital empty, since r²SCAN would spread it out, and moves with the conduction-band bottom from r²SCAN to HSE06. The level (+1/0) isn't given: a further electron may well be held like the one before it, but this method can't show how deeply. It isn't known whether the defect can turn negative.", "At a charge of +2, it has 6 O at 1.83 to 2.45 Å, where Sr had 12 O at 2.67 to 2.86 Å (of which 6 O are now 3.37 to 3.70 Å away), and lies 0.9 Å off the site. At a charge of +1 the defect has the localised electron. 83% of its orbital is on one Ti. The Ti's 6 bonds to O, of 1.83 to 2.45 Å, change by between −0.10 and +0.18 Å.", "At a charge of +1 the defect can capture a hole from the valence-band top, which frees 2.82 eV. The atoms then move, by 1.8 amu^½ Å in mass-weighted distance, and give 0.79 eV to phonons, so the emission peaks at 2.03 eV. Of that relaxation, 0.37 eV is the correction for the cell's size, mostly for the ions' polarisation beyond it. The motion and its forces are only those within the cell. By the forces that set off that motion, the phonons' mean energy is 70 meV, and so the Huang–Rhys factor is 11. That makes the band 0.56 eV wide at half its height in the cold, and 0.59 eV at 300 K. The two states' parabolas cross 1.3 eV up, which is the classical barrier to capture without light. Any error in HSE06's gap passes into these energies. Stiff modes rule the phonons' mean energy, so the Huang–Rhys factor is a lower bound. The hole is taken from its band's edge, though by this method it first traps itself in this crystal, by perhaps 0.17 eV, which would lower the zero-phonon line by as much. In our tests in GaN, this method's emission peaks were 0.15 to 0.9 eV too low.", "These further numbers aren't settled. A state at a charge of 0 isn't counted, since this method can't put a further, loosely held electron on the same footing as the trapped first one. If it is counted, then by r²SCAN's own states, at +2, +1 and 0, without the trapped one, (+1/0) lies 0.38 eV inside the conduction band.", "These numbers aren't settled, and are only for information. With the Fermi level at the valence-band top, the formation energy came out at 1.53 eV or less at a charge of 0. A bound isn't a run's energy, but that of the next charge with a weakly bound carrier added.", "O₂ is taken as no richer than at 1000 K and 1 bar, and all else is at 0 K. With the Fermi level less than 2.33 eV above the valence-band top its energy is below zero, so it would form until it had pushed the Fermi level back."]}, "run_times": {"this_property": ["Our DFT code, r²SCAN single point, 7 runs: from 5 s (10 atoms, 75 k-points) to 77 s (60 atoms, 1 k-point, spin-polarised, charged cell) on 4 vCPUs, summing to 3.0 min.", "Our DFT code, HSE06 single point with band energies (10 atoms, 75 k-points, bands at 3 k-points): 20 s on 16 vCPUs (AMD EPYC).", "Our DFT code, r²SCAN single point with band energies, 2 runs (10 atoms, 6×6×6 k-mesh): 7 s (bands at 4 k-points) and 12 s (bands at 16 k-points) on 4 vCPUs.", "Our DFT code, r²SCAN DFPT Γ-point phonons, permittivity and Born charges with their ground state (10 atoms, 5×5×5 k-mesh, further k-points of its own for the field's response): 16 s on 16 vCPUs (AMD EPYC).", "pydefect, finite-size charge corrections, 10 runs: 2 to 6 s each on 4 vCPUs, summing to 25 s.", "Its runs, timed or not, include those on the perfect crystal, and any on an element, but not those behind its hull of competing phases."]}}